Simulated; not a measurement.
{"material": "amorphous Tm₂O₃ on monolayer MoS₂", "family": "amorphous insulators on monolayer channels", "design": {"channel": "MoS2", "host": "Tm", "guest": null, "share": 0.3, "nitrogen": 0}, "what": "one periodic stack of amorphous Tm₂O₃ and monolayer MoS₂, with two interfaces", "formula": "Mo12Tm44H8O70S24", "method": "A stack is periodic, with one perfect trigonal prismatic sheet of 12 formula units between the two faces of a film of the insulator. The film was melted and quenched alone by the learned potential PET-MAD, with every mass set to 25 u, and four hydrogens on each face, which extra anions balance (two H₂O in an oxide). Restraints kept it within 21 Å, the anions apart, and each hydrogen on an anion near its face. That potential, with D3's dispersion, laid the sheet on the film and set the stack's height. Then r²SCAN+rVV10 relaxed its atoms for up to about eight steps at Γ, and r²SCAN at one other k-point lined up the sheet and the film's middle by the potentials at their atoms. The insulator's edges are medians over 6 cells of the glass alone, which PET-MAD quenched and r²SCAN relaxed. They are from PBE0 with 1/ε∞ of exact exchange, in one snapshot of PET-MAD's zero-point and 300 K vibrations. The sheet is cut from the 2H crystal, as r²SCAN+rVV10 relaxes that. Its edges are the free sheet's in HSE06, each moved as spin–orbit coupling moves r²SCAN's. The code is our DFT code, but for the crystal, the spin–orbit shifts and the glass's ε∞, which are VASP's.", "check_against_measurements": {"summary": "This method failed its check, against 20 barriers for holes by photoemission on MoS₂ and WS₂ of one or more layers. A change of insulator was 1.31 eV off (root mean square), where 0.5 was allowed and predicting no change gives 1.28. The values were 1.0 eV off, and the worst, one each of TiO₂ and ZnO, 2.5 eV. Three changes of channel on silica were 0.95 eV off, against 0.57. Six conduction edges by internal photoemission were from 0.4 eV too low to 1.4 eV too high. These figures are from before hydrogen was tethered to the anions in the melt. The channel's gap, which the barrier for electrons subtracts, is unchecked, as are the density, the permittivity and the bonds.", "properties": {}}, "known_limit": "Where our DFT code holds a lanthanide's 4f shell in the core, it uses pslibrary's PAW files with an added f projector. That projector was set by agreement with VASP, so a repeat in VASP isn't wholly independent.", "caveats": ["The barriers rest on the dipoles of the film's faces, which the potential and the assumed amount of hydrogen set, and the standard errors leave that out. The potential feels no long-range field, and nothing keeps a film unpolarised. So a stack's barriers are for the film's middle, between faces whose own can differ by 2 eV. An insulator that is grown on a sheet may meet it quite differently, and its screening of the sheet's gap isn't included.", "A stack has a gap if r²SCAN gives it over 0.3 eV at its one k-point. The others are averaged in, and the mean is unsound if they are the majority.", "The learned potential treated Tm as Lu. DFT has Tm with its 4f shell in the core, so the edges leave out any 4f levels.", "By our own rule, a cell is partly crystallised if its cations' strongest Bragg peak is over half a perfect crystal's. Glassy ones have 0.15 to 0.4 of it, and some lie between.", "The hybrid's gaps of these glasses can miss those of real films by about 2 eV either way. Silica's is 9.9 eV against a measured 8.9 (Afanas'ev and Stesmans, 2000).", "The quick quench leaves defects in some films, such as molecules of water, or silicon with under four anions."], "this_stack": {"electron_barrier_ev": 3.293, "hole_barrier_ev": 0.275, "r2scan_gap_at_one_k_point_ev": 1.157}, "mean_of_all_stacks": {"electron_barrier_ev": 3.193, "hole_barrier_ev": 0.374, "percent_with_a_gap": 100.0}, "partly_crystallised": false, "strongest_bragg_peak_of_the_cations": 0.283, "closest_pair_across_without_hydrogen": {"atoms": "S–O", "angstrom": 2.67}, "hydrogens_on_no_anion": 0, "oxygens_with_two_or_more_hydrogens": 0, "quench_ps": 13.8, "structure_from_learned_potential": {"lattice_angstrom": [[11.0, 0.0, 0.0], [-5.5, 9.526, 0.0], [0.0, 0.0, 23.753]], "sites_fractional": [["Mo", 0.1653, 0.6766, 0.0654], ["S", 0.8326, 0.3423, 0.0006], ["S", 0.8317, 0.3439, 0.1318], ["Mo", 0.3311, 0.0085, 0.0657], ["S", 0.9978, 0.6774, 0.9998], ["S", 0.9993, 0.6771, 0.1308], ["Mo", 0.1639, 0.1743, 0.0669], ["S", 0.8312, 0.8458, 0.003], ["S", 0.8321, 0.8428, 0.1319], ["Mo", 0.3314, 0.5112, 0.0667], ["S", 0.9963, 0.1755, 0.0023], ["S", 0.9983, 0.1762, 0.133], ["Mo", 0.4965, 0.843, 0.0659], ["S", 0.1645, 0.5081, 0.0007], ["S", 0.164, 0.5109, 0.1318], ["Mo", 0.4988, 0.3412, 0.0676], ["S", 0.1651, 0.011, 0.0003], ["S", 0.1668, 0.0093, 0.1315], ["Mo", 0.6632, 0.6756, 0.0668], ["S", 0.3325, 0.3431, 0.0022], ["S", 0.3306, 0.342, 0.1321], ["Mo", 0.8298, 0.0106, 0.0675], ["S", 0.4981, 0.6765, 0.0004], ["S", 0.4982, 0.6789, 0.1318], ["Mo", 0.6653, 0.1768, 0.0663], ["S", 0.3315, 0.8427, 1.0], ["S", 0.33, 0.8426, 0.1312], ["Mo", 0.8324, 0.5088, 0.0655], ["S", 0.4982, 0.1762, 0.0015], ["S", 0.4976, 0.174, 0.132], ["Mo", 0.0003, 0.8446, 0.0661], ["S", 0.6618, 0.5067, 0.0019], ["S", 0.6679, 0.5097, 0.1313], ["Mo", 0.9978, 0.3434, 0.0669], ["S", 0.665, 0.0097, 0.001], ["S", 0.6614, 0.0099, 0.1314], ["O", 0.3595, 0.0611, 0.7781], ["O", 0.0064, 0.279, 0.5143], ["Tm", 0.3305, 0.4127, 0.2493], ["O", 0.5504, 0.5437, 0.2472], ["Tm", 0.9325, 0.9913, 0.2399], ["Tm", 0.8431, 0.9603, 0.7985], ["O", 0.6079, 0.41, 0.3925], ["Tm", 0.2522, 0.8245, 0.7951], ["O", 0.3228, 0.3369, 0.3262], ["O", 0.1161, 0.7803, 0.4915], ["Tm", 0.8233, 0.5134, 0.7647], ["O", 0.7771, 0.5858, 0.5552], ["Tm", 0.5391, 0.1991, 0.4129], ["Tm", 0.2051, 0.9163, 0.4216], ["O", 0.1644, 0.2204, 0.8865], ["Tm", 0.4947, 0.8085, 0.417], ["O", 0.5275, 0.8139, 0.5051], ["O", 0.2402, 0.3363, 0.4357], ["Tm", 0.8516, 0.4476, 0.3562], ["O", 0.8648, 0.6407, 0.3766], ["Tm", 0.8791, 0.0571, 0.4852], ["O", 0.9294, 0.1918, 0.6473], ["O", 0.6193, 0.2737, 0.4971], ["O", 0.2482, 0.7623, 0.7053], ["O", 0.4669, 0.8916, 0.8202], ["Tm", 0.3943, 0.5102, 0.6361], ["O", 0.7938, 0.7461, 0.4703], ["O", 0.2282, 0.5991, 0.8069], ["Tm", 0.6285, 0.7044, 0.5343], ["Tm", 0.4326, 0.8034, 0.6586], ["Tm", 0.091, 0.409, 0.4347], ["O", 0.1814, 0.8854, 0.8675], ["Tm", 0.8206, 0.1186, 0.3446], ["O", 0.0069, 0.1536, 0.297], ["O", 0.3661, 0.8859, 0.5893], ["Tm", 0.1008, 0.363, 0.5938], ["O", 0.7342, 0.9522, 0.4068], ["O", 0.8256, 0.8894, 0.7028], ["Tm", 0.1411, 0.5264, 0.7255], ["Tm", 0.6051, 0.493, 0.8605], ["Tm", 0.2779, 0.0116, 0.6212], ["O", 0.2827, 0.278, 0.7724], ["O", 0.0674, 0.0319, 0.4961], ["Tm", 0.0041, 0.8538, 0.7045], ["Tm", 0.1435, 0.168, 0.3682], ["Tm", 0.2173, 0.3885, 0.8301], ["O", 0.5862, 0.7281, 0.6238], ["O", 0.3428, 0.5965, 0.2674], ["O", 0.732, 0.0953, 0.535], ["O", 0.6587, 0.2728, 0.7516], ["O", 0.4635, 0.8397, 0.3259], ["Tm", 0.9575, 0.7476, 0.8704], ["O", 0.9291, 0.4556, 0.6995], ["Tm", 0.5628, 0.1118, 0.8152], ["Tm", 0.7375, 0.5239, 0.4638], ["O", 0.3199, 0.1441, 0.4176], ["Tm", 0.0172, 0.7912, 0.3058], ["O", 0.572, 0.6791, 0.3686], ["O", 0.7148, 0.9804, 0.261], ["O", 0.5381, 0.4467, 0.6594], ["O", 0.828, 0.6442, 0.6926], ["O", 0.4356, 0.6445, 0.7187], ["Tm", 0.8049, 0.7984, 0.3842], ["Tm", 0.1878, 0.0688, 0.8334], ["O", 0.0125, 0.7335, 0.7794], ["O", 0.0867, 0.945, 0.2459], ["Tm", 0.8256, 0.3176, 0.5276], ["O", 0.6126, 0.489, 0.771], ["Tm", 0.4657, 0.2835, 0.7315], ["O", 0.5199, 0.2545, 0.8696], ["O", 0.8254, 0.9001, 0.5572], ["O", 0.0604, 0.7778, 0.6098], ["Tm", 0.2203, 0.6323, 0.3287], ["O", 0.7724, 0.1158, 0.8043], ["O", 0.1947, 0.8051, 0.3481], ["Tm", 0.179, 0.7014, 0.5604], ["Tm", 0.4444, 0.4653, 0.3995], ["O", 0.4395, 0.9723, 0.4396], ["O", 0.8086, 0.8126, 0.2917], ["Tm", 0.9642, 0.8238, 0.5329], ["Tm", 0.5771, 0.7424, 0.2829], ["O", 0.7033, 0.2211, 0.3544], ["O", 0.888, 0.4353, 0.449], ["O", 0.3684, 0.1234, 0.5466], ["O", 0.2834, 0.6039, 0.5992], ["O", 0.1237, 0.0475, 0.656], ["O", 0.7415, 0.6851, 0.9045], ["O", 0.0393, 0.9383, 0.3763], ["Tm", 0.755, 0.2273, 0.6824], ["Tm", 0.7798, 0.9713, 0.6311], ["Tm", 0.0993, 0.1971, 0.7118], ["Tm", 0.8785, 0.5523, 0.6254], ["O", 0.9561, 0.9389, 0.8646], ["Tm", 0.4615, 0.6999, 0.8083], ["Tm", 0.5134, 0.0052, 0.5249], ["O", 0.1991, 0.4018, 0.6766], ["O", 0.0395, 0.4388, 0.352], ["O", 0.0431, 0.3143, 0.772], ["Tm", 0.6503, 0.6652, 0.7119], ["O", 0.6735, 0.7597, 0.7954], ["O", 0.7291, 0.3266, 0.6099], ["O", 0.974, 0.1873, 0.409], ["O", 0.2897, 0.3407, 0.5761], ["O", 0.4267, 0.5259, 0.8577], ["O", 0.8171, 0.5264, 0.8517], ["O", 0.4557, 0.1743, 0.6556], ["O", 0.0055, 0.4925, 0.5738], ["O", 0.5278, 0.5002, 0.4893], ["O", 0.9755, 0.5828, 0.2768], ["Tm", 0.2617, 0.2174, 0.5014], ["O", 0.6221, 0.0033, 0.6681], ["O", 0.2939, 0.6097, 0.4093], ["Tm", 0.5365, 0.3194, 0.5861], ["O", 0.0468, 0.0182, 0.7649], ["H", 0.9721, 0.5504, 0.239], ["H", 0.6793, 0.0206, 0.2341], ["H", 0.4592, 0.9201, 0.3133], ["H", 0.6255, 0.5297, 0.2352], ["H", 0.4991, 0.2253, 0.9085], ["H", 0.0838, 0.1669, 0.9102], ["H", 0.7274, 0.764, 0.9055], ["H", 0.8619, 0.2048, 0.8]]}, "structure_after_r2scan": {"lattice_angstrom": [[11.0, 0.0, 0.0], [-5.5, 9.526, 0.0], [0.0, 0.0, 23.753]], "sites_fractional": [["Mo", 0.1496, 0.6916, 0.0653], ["S", 0.8159, 0.357, 0.9998], ["S", 0.8167, 0.3601, 0.1319], ["Mo", 0.3147, 0.0236, 0.0658], ["S", 0.983, 0.6923, 0.999], ["S", 0.9831, 0.6927, 0.1306], ["Mo", 0.1486, 0.1903, 0.0653], ["S", 0.814, 0.8598, 0.0019], ["S", 0.8172, 0.8577, 0.1318], ["Mo", 0.316, 0.5253, 0.0669], ["S", 0.9806, 0.1904, 0.0007], ["S", 0.9833, 0.1915, 0.1328], ["Mo", 0.482, 0.8577, 0.0663], ["S", 0.1501, 0.5238, 0.0001], ["S", 0.1484, 0.5259, 0.1319], ["Mo", 0.4825, 0.3573, 0.0678], ["S", 0.15, 0.0258, 0.9988], ["S", 0.1498, 0.0249, 0.1308], ["Mo", 0.6484, 0.6902, 0.0668], ["S", 0.3172, 0.3589, 0.0011], ["S", 0.3134, 0.3558, 0.1323], ["Mo", 0.8149, 0.0255, 0.0672], ["S", 0.4828, 0.6908, 0.0006], ["S", 0.4829, 0.6923, 0.1329], ["Mo", 0.6496, 0.192, 0.0666], ["S", 0.3168, 0.8581, 0.9996], ["S", 0.3142, 0.857, 0.1319], ["Mo", 0.8159, 0.5247, 0.0648], ["S", 0.4823, 0.1915, 0.0017], ["S", 0.4814, 0.1892, 0.1327], ["Mo", 0.984, 0.8598, 0.0651], ["S", 0.6452, 0.5219, 0.0009], ["S", 0.6523, 0.5245, 0.1317], ["Mo", 0.9825, 0.3585, 0.0663], ["S", 0.649, 0.025, 0.0006], ["S", 0.6472, 0.025, 0.1322], ["O", 0.3801, 0.0781, 0.7852], ["O", 0.0057, 0.2618, 0.5145], ["Tm", 0.2811, 0.365, 0.2572], ["O", 0.5144, 0.5116, 0.2401], ["Tm", 0.9318, 0.9855, 0.2397], ["Tm", 0.846, 0.9508, 0.7998], ["O", 0.6242, 0.4025, 0.3943], ["Tm", 0.2656, 0.8346, 0.795], ["O", 0.3419, 0.3227, 0.3299], ["O", 0.119, 0.7726, 0.4893], ["Tm", 0.8361, 0.5098, 0.7638], ["O", 0.7949, 0.5962, 0.5531], ["Tm", 0.5397, 0.1848, 0.412], ["Tm", 0.2054, 0.9048, 0.4189], ["O", 0.1545, 0.2165, 0.8891], ["Tm", 0.4919, 0.7978, 0.4127], ["O", 0.5331, 0.8009, 0.5002], ["O", 0.2507, 0.336, 0.436], ["Tm", 0.8436, 0.4358, 0.3563], ["O", 0.869, 0.6394, 0.3748], ["Tm", 0.8784, 0.0408, 0.4843], ["O", 0.9289, 0.1858, 0.6509], ["O", 0.6139, 0.2303, 0.497], ["O", 0.2725, 0.8436, 0.7025], ["O", 0.4812, 0.8995, 0.8208], ["Tm", 0.3943, 0.5123, 0.6338], ["O", 0.8043, 0.7561, 0.4674], ["O", 0.2402, 0.6103, 0.8011], ["Tm", 0.6403, 0.6993, 0.5342], ["Tm", 0.4339, 0.8082, 0.6654], ["Tm", 0.0927, 0.3986, 0.4357], ["O", 0.1931, 0.8915, 0.8697], ["Tm", 0.8407, 0.1326, 0.343], ["O", 0.0513, 0.1722, 0.2877], ["O", 0.3826, 0.8826, 0.5876], ["Tm", 0.0904, 0.3539, 0.597], ["O", 0.7346, 0.9527, 0.4019], ["O", 0.8368, 0.8894, 0.7045], ["Tm", 0.1498, 0.5115, 0.7211], ["Tm", 0.6196, 0.5153, 0.8569], ["Tm", 0.3049, 0.0082, 0.6323], ["O", 0.2871, 0.2753, 0.7774], ["O", 0.0716, 0.0253, 0.4901], ["Tm", 0.0228, 0.8489, 0.7061], ["Tm", 0.1568, 0.1614, 0.3725], ["Tm", 0.221, 0.3881, 0.8318], ["O", 0.5858, 0.7287, 0.6225], ["O", 0.318, 0.5631, 0.2682], ["O", 0.7382, 0.0785, 0.5415], ["O", 0.6724, 0.2748, 0.7551], ["O", 0.4497, 0.8138, 0.3196], ["Tm", 0.9709, 0.7511, 0.8692], ["O", 0.9393, 0.4513, 0.6954], ["Tm", 0.5804, 0.1232, 0.8208], ["Tm", 0.7622, 0.5375, 0.4619], ["O", 0.3225, 0.1356, 0.4198], ["Tm", 0.0121, 0.7761, 0.3014], ["O", 0.5708, 0.6661, 0.3661], ["O", 0.7241, 0.9816, 0.2637], ["O", 0.5357, 0.444, 0.6569], ["O", 0.8405, 0.6419, 0.6916], ["O", 0.4434, 0.6478, 0.7208], ["Tm", 0.8075, 0.8006, 0.3806], ["Tm", 0.2083, 0.0817, 0.835], ["O", 0.0266, 0.7305, 0.7805], ["O", 0.0673, 0.9128, 0.2331], ["Tm", 0.8277, 0.303, 0.525], ["O", 0.6229, 0.4865, 0.7681], ["Tm", 0.4735, 0.2846, 0.733], ["O", 0.5353, 0.2762, 0.8715], ["O", 0.836, 0.8942, 0.5589], ["O", 0.0763, 0.7757, 0.6075], ["Tm", 0.2054, 0.6136, 0.3275], ["O", 0.7835, 0.1125, 0.811], ["O", 0.1935, 0.7983, 0.3424], ["Tm", 0.193, 0.7007, 0.5584], ["Tm", 0.4581, 0.4544, 0.4017], ["O", 0.4341, 0.9563, 0.4364], ["O", 0.8019, 0.7999, 0.2872], ["Tm", 0.9794, 0.8263, 0.5341], ["Tm", 0.5624, 0.7148, 0.2803], ["O", 0.703, 0.2103, 0.3514], ["O", 0.8862, 0.4252, 0.4469], ["O", 0.3664, 0.1332, 0.5559], ["O", 0.2525, 0.6036, 0.6281], ["O", 0.149, 0.0502, 0.6619], ["O", 0.7581, 0.6935, 0.9111], ["O", 0.0408, 0.9333, 0.3676], ["Tm", 0.7387, 0.2208, 0.6789], ["Tm", 0.7808, 0.9673, 0.6307], ["Tm", 0.0936, 0.1809, 0.7137], ["Tm", 0.8968, 0.5547, 0.6223], ["O", 0.955, 0.9392, 0.8707], ["Tm", 0.4702, 0.704, 0.8097], ["Tm", 0.5241, 0.996, 0.5221], ["O", 0.2096, 0.3779, 0.6771], ["O", 0.0249, 0.4077, 0.3511], ["O", 0.0536, 0.3182, 0.7719], ["Tm", 0.6589, 0.6614, 0.7102], ["O", 0.6818, 0.7414, 0.7999], ["O", 0.7455, 0.334, 0.604], ["O", 0.9834, 0.1761, 0.4085], ["O", 0.2836, 0.3694, 0.5676], ["O", 0.4286, 0.5297, 0.8613], ["O", 0.8262, 0.5322, 0.8512], ["O", 0.5, 0.1816, 0.6586], ["O", 0.0156, 0.4904, 0.5643], ["O", 0.5463, 0.4905, 0.4909], ["O", 0.9742, 0.5653, 0.277], ["Tm", 0.2593, 0.2145, 0.5053], ["O", 0.6273, 0.9988, 0.672], ["O", 0.2827, 0.6033, 0.4087], ["Tm", 0.5493, 0.3203, 0.5851], ["O", 0.0561, 0.0073, 0.7702], ["H", 0.9671, 0.5235, 0.2407], ["H", 0.6749, 0.0248, 0.2472], ["H", 0.4274, 0.8855, 0.3099], ["H", 0.5837, 0.4829, 0.2424], ["H", 0.5067, 0.2494, 0.9101], ["H", 0.0621, 0.1358, 0.897], ["H", 0.7774, 0.7883, 0.9042], ["H", 0.8698, 0.201, 0.8024]]}, "definitions": "The barrier for holes is the channel's valence edge less the insulator's, and that for electrons is the insulator's conduction edge less the channel's. By our own rule, the glass's valence edge passes over one filled level for every 20 anions, which in oxides usually puts it 0.2 to 0.7 eV under the highest, and with nitrogen can put it further. Its conduction edge passes over up to as many empty levels that are spread over fewer than ten atoms.", "run_times": ["r²SCAN and HSE06 on the channel in our DFT code, 2 runs (3 to 12 atoms): 8 to 30 s each on 16 vCPUs (AMD EPYC, Intel Xeon).", "melt, quench and vibrations of the glass with PET-MAD, 6 runs (100 atoms): 1,040 to 2,305 s each on 4 vCPUs (AMD EPYC, Intel Xeon).", "r²SCAN relaxation of the glass in our DFT code, 6 runs (100 atoms): 101 to 878 s each on 16 vCPUs (AMD EPYC, Intel Xeon).", "levels of the glass in our DFT code, once with HSE06 and twice with dielectric-dependent PBE0, 6 runs (100 atoms): 205 to 472 s each on 16 vCPUs (AMD EPYC, Intel Xeon).", "melt and quench of the film with PET-MAD, 16 runs (122 atoms): 722 to 2,474 s each on 4 vCPUs (AMD EPYC, Intel Xeon).", "relaxation of the sheet on the film with PET-MAD and D3, 16 runs (158 atoms): 366 to 921 s each on 4 vCPUs (AMD EPYC).", "r²SCAN+rVV10 relaxation of the stack in our DFT code, 16 runs (158 atoms): 73 to 253 s each on 16 vCPUs (AMD EPYC, Intel Xeon)."]}